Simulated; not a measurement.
{"formula": "Cu2TaF8", "space_group": "P-3m1", "property": "optical response and colour of a metal", "method": {"name": "r²SCAN+U (U = 3 eV on Cu)", "program": "dft", "known_error": "In our tests on 21 metals, its reflectance near 633 nm missed the measured one by 4 percentage points in the median, but by 19 to 28 in copper, TiN and AuAl₂, and in an earlier test by 38 in VN."}, "notes": ["The spectrum is that of independent particles, without local fields or spin–orbit coupling. The free electrons' damping isn't calculated, but taken as 0.1 eV. The transitions between bands are smeared by 0.1 eV, and their lifetimes, which would smooth peaks and dips, are left out.", "A reflectance is a flat surface's at normal incidence, and the colour is that of its mirror reflection in daylight. They and ε are means over polarisations. The film is free-standing and has that mean ε, and the sunlight is AM1.5G. The sphere is far smaller than the wavelength, and a value for a range is a mean over photon energy. The dip is the lowest clear local minimum from 390 to 750 nm, and its place is only rough.", "The lowest plasmon is taken as the first energy at which ε₁ rises through zero with an ε₂ under 2, or under 5 if that zero is sharp. The strongest peak of energy loss can lie far higher.", "The remaining notes are on the crystal's structure and ground state.", "r²SCAN+U can choose the wrong magnetic order, or give one to a crystal that really has none."], "caution": "Some of these results are doubtful; see the notes after them.", "values": {"unscreened_plasma_energy_of_free_electrons_eV": 1.33, "least_unscreened_plasma_energy_over_polarisations_eV": 0.27, "polarisation_of_plasmon_and_onset": "along c", "lowest_plasmon_eV": 1.38, "interband_onset_eV": 6.6, "width_of_clear_window_above_plasmon_eV": 5.22, "reflectance_percent": {"450 nm": 5, "550 nm": 5, "633 nm": 4, "650 nm": 4}, "permittivity_at_633_nm": {"ε1": 2.1, "ε2": 0.2}, "dip_in_reflectance": {"wavelength_nm": 640, "reflectance_percent": 4}, "interband_ε2": {"0.5 eV": 0.0, "0.75 eV": 0.0, "1 eV": 0.0, "1.25 eV": 0.0, "1.5 eV": 0.02, "2 eV": 0.11, "3 eV": 0.0, "5 eV": 0.29}, "colour_CIELAB": {"L*": 26, "a*": -2, "b*": -2, "C*": 3}, "sunlight_absorbed_by_an_opaque_piece_percent": 87, "daylight_through_a_10_nm_film_percent": 97, "width_of_hyperbolic_range_eV": 1.03, "absorption_of_a_small_sphere_in_water_um2_per_um3": {"400 to 700 nm": 1.0, "700 to 1350 nm": 5.2}, "mean_interband_ε2_from_800_to_2500_nm": 0.0}, "structure": {"cell": {"a": 6.486, "c": 3.989}, "sites": [["Cu", "2d", "1/3", "2/3", 0.2682], ["Ta", "1a", 0, 0, 0], ["F", "2d", "1/3", "2/3", 0.7669], ["F", "6i", 0.1431, 0.8569, 0.2557]], "relaxed_in": "r²SCAN+U (U = 3 eV on Cu)", "starting_structure": "a calculated one from the Alexandria database"}, "ground_state": {"method": "r²SCAN+U", "program": "dft", "energy_above_hull_meV_per_atom": 141, "magnetic_order": "ferromagnetic", "kind_of_order_is_decided_in_this_method": false}, "notes_on_the_results": {"notes": ["The free electrons' plasma energy is 1.33 eV (0.3 across c and 2.3 along c). The plasmon is given for light polarised along c, where the crystal conducts best. With the transitions between bands, the lowest plasmon lies at 1.38 eV, where that polarisation's ε₁ rises through zero and ε₂, with the free electrons' part, is 0.20. By axis, the lowest plasmons are: 0.21 eV across c and 1.38 eV along c.", "Up to 8 eV, the mean ε₂ of the transitions between bands has local peaks of 0.51 at 1.8 eV, 1.4 at 4.3 eV and 2.6 at 7.3 eV. For light polarised along c, the ε₂ of the transitions between bands first reaches 1 at 6.60 eV. It stays under 1 from the plasmon up to 6.60 eV, which is a clear window of 5.22 eV.", "At 633 nm, depending on the polarisation, it reflects 6% across c and 0% along c, a contrast of 5 points by the unrounded values.", "Between 0.5 and 5 eV, a small sphere of it in water absorbs with its most prominent peak at 0.92 eV, where its cross-section for each volume is 49 μm² per μm³ and ε is −3.4 + 0.66i for the polarisation that absorbs most. The sphere's plasmon needs ε₁ near −3.5 and a small ε₂.", "From 0.3 eV, the lowest energy that is looked at, to 1.33 eV the crystal is hyperbolic: ε₁ is negative for one polarisation and positive for another, and in both larger in size than ε₂. The loss matters least at 0.81 eV, where ε is 2.7 + 0.01i across c and −5.2 + 0.96i along c. Its upper end is set by the negative ε₁, and just beyond it ε is −0.19 + 0.21i along c.", "These are the figures of the magnetic order that is given, and can change much with that order. The plasma energy and colour can be far off if the moments are false. Its free electrons move almost only along one direction. Such a metal often opens a gap by a Peierls distortion, which needs a larger cell or less symmetry than the relaxation allows.", "The remaining notes are on the crystal's structure and ground state.", "The lowest calculated mixture of competing phases rests on the fitted energy of Cu, with which that metal's compounds are usually off by 0.1 eV for each of its atoms, and seldom by over 0.3. Alloys and other metal-rich compounds of Cu are left out in r²SCAN+U, and one of them might lower the mixture.", "The magnetic order is undecided, since the lowest states are too close to rank with confidence.", "The Cu ions lie on a symmetry axis and, by a rough count from the net moment, may have their d level partly filled, and no run started from a Jahn–Teller distortion that alternates from ion to ion. So r²SCAN+U could have missed a gap that needs such a distortion, or an order of the orbitals or charges.", "The ground state's Fermi level lies about 0.6 eV above a gap of about 1.2 eV, with 1 electron between them for every 11 atoms, and about 0.5 eV below a gap of about 0.7 eV, with 1 hole between them for every 11 atoms.", "The crystal comes out as a metal with its U, which suits insulators: a U favours moments, and an order of charges or orbitals that would open a gap can be missed."]}, "run_times": {"this_property": ["r²SCAN+U single point with independent-particle optics (11 atoms, 832 k-points, 105 bands, k·p interpolation between the k-points, spin-polarised): 40 s on 16 vCPUs (AMD EPYC)."]}}